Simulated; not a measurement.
{"formula": "KAgMnI4", "space_group": "I-4", "property": "electric field gradients and quadrupole couplings", "method": {"name": "r²SCAN+U+rVV10 (U = 1.7 eV on Mn)", "program": "dft", "known_error": "In our tests on 74 crystals, none a known magnet or with a U, 83 quadrupole couplings lay typically 10% from the measured ones, but small ones can be far off, and in four salts with nearly degenerate d orbitals Fe's Mössbauer splittings were mostly 1.6 to 3 times too large."}, "notes": ["The gradients are for atoms at rest. Vzz is the tensor's principal value of largest size. A coupling is the size of eQVzz/h, for the isotope's tabulated quadrupole moment Q (Stone, IAEA, INDC(NDS)-0833, 2021).", "Spin–orbit coupling is left out, which can move the gradients at and beside I. In our tests it moved some heavy elements' by next to nothing, and Bi's in Bi₂Se₃ by over half.", "The gradients are those of the magnetic state, whose order, uneven filling of the orbitals or slight distortion can give a site a gradient or an asymmetry that the structure's symmetry forbids. Where it makes a site's atoms differ, the largest is given. An NQR line leaves out the hyperfine field of that order, which would split it.", "The remaining notes are on the crystal's structure and ground state.", "In our tests on five chlorides and bromides, the gap in r²SCAN with a U was up to 1.5 eV too narrow.", "With spin–orbit coupling a gap in r²SCAN+U+rVV10 is usually too narrow, so it needn't be nearer the real one than the gap without.", "r²SCAN+U+rVV10 can choose the wrong magnetic order, or give one to a crystal that really has none."], "caution": "Some of these results are doubtful; see the notes after them.", "structure": {"cell": {"a": 7.829, "c": 8.902}, "sites": [["K", "2a", 0, 0, 0], ["Ag", "2b", 0, 0, 0.5], ["Mn", "2c", 0, 0.5, 0.25], ["I", "8g", 0.2049, 0.2283, 0.3338]], "relaxed_in": "r²SCAN+U+rVV10 (U = 1.7 eV on Mn)", "starting_structure": "a calculated one from the Alexandria database"}, "values": {"sites": {"K": {"Vzz_1e21_V_per_m2": 0.46, "asymmetry": 0.0, "isotope": "39K", "quadrupole_coupling_size_MHz": 0.678, "highest_NQR_line_MHz": 0.339}, "Ag": {"Vzz_1e21_V_per_m2": 2.11, "asymmetry": 0.0}, "Mn": {"Vzz_1e21_V_per_m2": 8.15, "asymmetry": 0.0, "isotope": "55Mn", "quadrupole_coupling_size_MHz": 65.0, "highest_NQR_line_MHz": 19.5}, "I": {"Vzz_1e21_V_per_m2": 18.0, "asymmetry": 0.85, "Vzz_axis": "at 20° to its shortest bond (to Mn)", "isotope": "127I", "quadrupole_coupling_size_MHz": 300, "highest_NQR_line_MHz": 81.2}}}, "ground_state": {"method": "r²SCAN+U+rVV10", "program": "dft", "energy_above_hull_meV_per_atom": 63, "magnetic_order": "antiferromagnetic"}, "notes_on_the_results": {"notes": ["By Löwdin's projections, I's p orbital along the axis of Vzz holds 1.78 electrons, and the two across it 1.89 each on average. These counts move charge from anions to cations, so they compare only between sites with like neighbours, and to about 0.03 electron. In our tests an imbalance of under 0.2 electron followed the gradient poorly.", "Where the asymmetry is near 1, Vzz's sign and axis say little.", "The remaining notes are on the crystal's structure and ground state.", "The crystal's relaxation moved far from the starting structure.", "The spins lie 7.1 Å or more apart and hardly couple, so they would be paramagnetic at all but the lowest temperatures."]}, "run_times": {"this_property": ["r²SCAN+U+rVV10 single point with electric field gradients (14 atoms, 96 k-points, spin-polarised): 68 s on 16 vCPUs (Intel Xeon).", "r²SCAN+U+rVV10 single point (14 atoms, 96 k-points, spin-polarised): 1.7 min on 16 vCPUs (Intel Xeon).", "Together these used 45 vCPU-minutes."]}}